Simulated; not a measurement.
{"formula": "C14H9Cl2NO5", "space_group": "P-1", "property": "Bader charges", "method": {"name": "r²SCAN+rVV10, with Bader's analysis of the density", "program": "our DFT code", "known_error": "In our tests on over 100 crystals, our DFT code's and VASP's mean charges of an element differed by 0.01 e in the median, and by about 0.3 e at most, in perchlorates, where our DFT code's match a calculation with all the electrons."}, "notes": ["Sites are numbered by element in the order of the structure's list, and are given only where an element's atoms differ by 0.05 e or more.", "A Bader charge is not an oxidation state: in a salt it's usually smaller, and in an alloy it also counts how the atoms share the space.", "Our own script averages the atoms' charges, and gives any maximum of the density on a bond between two like atoms of a non-metal or metalloid to those atoms.", "The remaining notes are on the crystal's structure and ground state.", "In a crystal of molecules, the gap in r²SCAN+rVV10 was typically 35 to 45% narrower than by G₀W₀ in our tests."], "values": {"mean_charges_e": {"C": 0.27, "H": 0.1, "O": -0.91, "N": 0.34, "Cl": -0.23}, "charges_of_unlike_sites_e": {"C1": 0.02, "C2": 0.08, "C3": 0.52, "C4": 0.01, "C5": 0.05, "C6": 0.03, "C7": 0.06, "C8": 0.02, "C9": 0.52, "C10": 0.28, "C11": 0.4, "C12": 0.03, "C13": 1.71, "C14": 0.02, "H1": 0.12, "H2": 0.13, "H3": 0.12, "H4": 0.13, "H5": 0.11, "H6": 0.06, "H7": 0.09, "H8": 0.06, "H9": 0.1, "O1": -0.51, "O2": -1.22, "O3": -1.18, "O4": -0.49, "O5": -1.15}, "mean_basin_volumes_Å3": {"C": 9.7, "H": 6.2, "O": 15.8, "N": 7.5, "Cl": 28.8}}, "structure": {"cell": {"a": 8.465, "b": 9.695, "c": 10.322, "alpha": 62.66, "beta": 68.4, "gamma": 69.96}, "sites": [["C", "2i", 0.0008, 0.2436, 0.0883], ["C", "2i", 0.0142, 0.5826, 0.7544], ["C", "2i", 0.1335, 0.3016, 0.2225], ["C", "2i", 0.1408, 0.2159, 0.1428], ["C", "2i", 0.1475, 0.645, 0.8822], ["C", "2i", 0.1428, 0.1518, 0.5285], ["C", "2i", 0.1573, 0.5567, 0.8044], ["C", "2i", 0.1561, 0.0884, 0.6751], ["C", "2i", 0.2773, 0.2191, 0.4125], ["C", "2i", 0.3013, 0.092, 0.7054], ["C", "2i", 0.3418, 0.6805, 0.2778], ["C", "2i", 0.4215, 0.2263, 0.443], ["C", "2i", 0.4179, 0.8106, 0.3827], ["C", "2i", 0.4338, 0.1644, 0.59], ["H", "2i", 0.006, 0.1791, 0.0243], ["H", "2i", 0.0309, 0.146, 0.5054], ["H", "2i", 0.0551, 0.0338, 0.7674], ["H", "2i", 0.2577, 0.1288, 0.1228], ["H", "2i", 0.2707, 0.466, 0.7856], ["H", "2i", 0.2461, 0.6322, 0.3819], ["H", "2i", 0.2803, 0.7895, 0.1996], ["H", "2i", 0.4086, 0.594, 0.2253], ["H", "2i", 0.4784, 0.7171, 0.6494], ["O", "2i", 0.1875, 0.9759, 0.9606], ["O", "2i", 0.2666, 0.8633, 0.4298], ["O", "2i", 0.2798, 0.2806, 0.2643], ["O", "2i", 0.4611, 0.9821, 0.8802], ["O", "2i", 0.4753, 0.7116, 0.3105], ["N", "2i", 0.3175, 0.0126, 0.8587], ["Cl", "2i", 0.0192, 0.4638, 0.6693], ["Cl", "2i", 0.3243, 0.6131, 0.9467]], "relaxed_in": "r²SCAN+rVV10", "starting_structure": "a measured one from the Crystallography Open Database"}, "ground_state": {"method": "r²SCAN+rVV10", "program": "our DFT code", "energy_above_hull_meV_per_atom": 394, "magnetic_order": "none"}, "notes_on_the_results": {"notes": ["The basins leave out 2% of the cell, where the density is under 0.001 electrons per bohr³.", "The remaining notes are on the crystal's structure and ground state.", "Its volume ends 5% smaller than in the measured structure from which it began. The calculation leaves out thermal and zero-point expansion."]}, "run_times": {"this_property": ["Our DFT code, r²SCAN+rVV10 single point with Bader charges (62 atoms, 64 k-points): 61 s on 16 vCPUs (Intel Xeon)."]}}